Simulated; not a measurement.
{"formula": "CaPaCl6", "space_group": "C2/m", "property": "magnetic ground state among collinear orders", "method": {"name": "r²SCAN+rVV10", "program": "dft", "known_error": "On compounds of Ce, Yb and the actinides in our tests, it told rightly whether a magnet has a net moment or is an antiferromagnet in 29 of 41, and gave moments to 30 of 43 that have no magnetic order. Its competing phases and elements may have used any of our builds. Put on one zero, their energies agreed within 0.13 meV per atom in nine of ten, but about one magnetic run in fifty ended in another state."}, "notes": ["The moments are spins alone, and a site's is that within a sphere whose radius is about 0.4 of its atom's shortest bond.", "The values with spin–orbit coupling rest on a further run, with no atom moved and the spins started along c. All the others leave it out.", "Few compounds of Pa have been made, so a missing competing phase is likelier than usual.", "A partly filled 5f shell has several states in r²SCAN, and a calculation can end in one that is up to 0.1 eV per atom above the lowest, with another gap and another ranking of the magnetic orders.", "The moments on protactinium are the spins alone, without the orbital moment, which opposes the spin and is usually as large or larger. The real moments on protactinium, and their order, may be quite different, or they may vanish.", "r²SCAN puts the filled 5f levels of protactinium too high and the empty ones too low, so the real gap may be much wider than r²SCAN's, as it was by 1.5 to 2 eV in our tests of three dioxides.", "With spin–orbit coupling a gap in r²SCAN+rVV10 is usually too narrow, so it needn't be nearer the real one than the gap without."], "caution": "Some of these results are doubtful; see the notes after them.", "values": {"magnetic_order": "ferromagnetic", "kind_of_order_is_decided_in_this_method": false, "net_moment_μB_per_formula_unit": 1.0, "magnetisation_T": 0.049, "site_moments_μB": {"Pa": 0.92}, "with_spin_orbit": {"sizes_of_spin_moments_μB": {"Pa": 0.86}, "net_spin_moment_μB_per_formula_unit": 0.93}, "without_it_on_the_same_k_points": {"sizes_of_spin_moments_μB": {"Pa": 0.92}, "net_spin_moment_μB_per_formula_unit": 1.0}, "list_of_orders": [{"order": "spins opposed in none of the Pa–Pa pairs at 6.42 Å and half at 6.72 Å", "energy_meV_per_magnetic_atom": 0.0}, {"order": "parallel spins", "energy_meV_per_magnetic_atom": 0}, {"order": "spins opposed in half of the Pa–Pa pairs at 6.42 Å and half at 6.72 Å", "energy_meV_per_magnetic_atom": 0.0}, {"order": "spins opposed in all of the Pa–Pa pairs at 6.42 Å and half at 6.72 Å", "energy_meV_per_magnetic_atom": 0.1}]}, "structure": {"cell": {"a": 6.723, "b": 10.93, "c": 6.712, "beta": 105.83}, "sites": [["Ca", "2a", 0, 0, 0], ["Pa", "2d", 0, 0.5, 0.5], ["Cl", "4i", 0.2475, 0, 0.7399], ["Cl", "8j", 0.2395, 0.3368, 0.7474]], "relaxed_in": "r²SCAN+rVV10", "starting_structure": "a calculated one from the Open Quantum Materials Database"}, "ground_state": {"method": "r²SCAN+rVV10", "program": "dft", "energy_above_hull_meV_per_atom": 39}, "notes_on_the_results": {"notes": ["By their coarse meshes of k-points, the list's energies can be several meV off.", "The lowest orders that were compared lie within 1 meV per magnetic atom of each other, so in this method the crystal would order only below about 10 K, if at all, unless other pairs of spins couple more strongly.", "Another structure of this formula, one from Alexandria in space group R-3, lies 16 meV per atom below the crystal.", "The magnetic order is undecided, since the lowest states are too close to rank with confidence. One of them has opposed spins and no net moment, and the values are for another.", "This is the lowest state found from seven collinear starts. The list's distances and energies, per Pa, are from rougher runs with fewer k-points, on the structure relaxed from parallel spins. With the full k-points, and relaxed only where that promised a gain, the best other state lies within 0.1 meV per Pa of it. The gap depends on the order: in r²SCAN+rVV10 and on the same k-points, another state, with opposed spins and no net moment, has a gap that is 0.07 eV wider. The list leaves out further states, from +0.1 up."]}}